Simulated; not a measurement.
{"formula": "Ni5S8", "space_group": "F-43m", "property": "optical response and colour of a metal", "method": {"name": "r²SCAN", "program": "dft", "known_error": "In our tests on 21 metals, its reflectance near 633 nm missed the measured one by 4 percentage points in the median, but by 19 to 28 in copper, TiN and AuAl₂, and in an earlier test by 38 in VN."}, "notes": ["The spectrum is that of independent particles, without local fields or spin–orbit coupling. The free electrons' damping isn't calculated, but taken as 0.1 eV. The transitions between bands are smeared by 0.1 eV, and their lifetimes, which would smooth peaks and dips, are left out.", "A reflectance is a flat surface's at normal incidence, and the colour is that of its mirror reflection in daylight. They and ε are means over polarisations. The film is free-standing and has that mean ε, and the sunlight is AM1.5G. The sphere is far smaller than the wavelength, and a value for a range is a mean over photon energy. The dip is the lowest clear local minimum from 390 to 750 nm, and its place is only rough.", "The lowest plasmon is taken as the first energy at which ε₁ rises through zero with an ε₂ under 2, or under 5 if that zero is sharp. The strongest peak of energy loss can lie far higher. Over 8 eV ε₁ often grazes zero, so the plasmon can be many eV wide, and another zero could have counted. Its energy hasn't been tested against measurement."], "structure": {"cell": {"a": 9.382}, "sites": [["Ni", "4a", 0, 0, 0], ["Ni", "16e", 0.3771, 0.3771, 0.3771], ["S", "16e", 0.1338, 0.1338, 0.1338], ["S", "16e", 0.6151, 0.6151, 0.6151]], "relaxed_in": "r²SCAN", "starting_structure": "a calculated one from the Alexandria database"}, "values": {"unscreened_plasma_energy_of_free_electrons_eV": 2.16, "lowest_plasmon_eV": 22.02, "interband_onset_eV": null, "reflectance_percent": {"450 nm": 49, "550 nm": 46, "633 nm": 53, "650 nm": 54}, "permittivity_at_633_nm": {"ε1": -2.6, "ε2": 16}, "dip_in_reflectance": {"wavelength_nm": 510, "reflectance_percent": 44}, "interband_ε2": {"0.5 eV": 24, "0.75 eV": 40, "1 eV": 31, "1.25 eV": 36, "1.5 eV": 23, "2 eV": 15, "3 eV": 10, "5 eV": 4.5}, "plasmonic_quality_−ε1/ε2_at_633_nm": 0.17, "colour_CIELAB": {"L*": 74, "a*": 6, "b*": -1, "C*": 6}, "sunlight_absorbed_by_an_opaque_piece_percent": 46, "daylight_through_a_10_nm_film_percent": 33, "absorption_of_a_small_sphere_in_water_um2_per_um3": {"400 to 700 nm": 20, "700 to 1350 nm": 5.2}, "mean_interband_ε2_from_800_to_2500_nm": 32}, "ground_state": {"method": "r²SCAN", "program": "dft", "energy_above_hull_meV_per_atom": 59, "magnetic_order": "none"}, "notes_on_the_results": {"notes": ["The mean ε₁ first rises through zero at 0.29 eV, but with an ε₂ of 69 that is too damped to count as a plasmon. The lowest zero that is sharp, or has little loss, is the plasmon at 22.02 eV.", "Up to 8 eV, the mean ε₂ of the transitions between bands has a local peak of 41 at 0.7 eV. It is already over 1 at 0.3 eV, the lowest energy that is looked at, so no onset is given. A clear window, in which it stays under 1 just above the plasmon, is looked for only where the plasmon lies under 5 eV.", "Between 0.5 and 5 eV, a small sphere of it in water absorbs with its most prominent peak at 4.21 eV, where its cross-section for each volume is 87 μm² per μm³ and ε is −2.0 + 4.6i. The sphere's plasmon needs ε₁ near −3.5 and a small ε₂."]}, "run_times": {"this_property": ["r²SCAN single point with independent-particle optics (13 atoms, 7×7×7 k-mesh, 88 empty bands): 12 min on 4 vCPUs (AMD EPYC)."]}}